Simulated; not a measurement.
{"formula": "YUPo4", "space_group": "Imm2", "property": "relaxed structure and formation energy", "method": {"name": "r²SCAN+rVV10", "program": "dft", "known_error": "On compounds of Pa to Cm in our tests, with or without rVV10, it missed over 50 measured formation enthalpies by 0.07 to 0.08 eV per atom and 147 volumes by 2.2% on average."}, "notes": ["DFT took every step of the relaxation. No distortion of lower symmetry was looked for, except any that an order of spins or orbitals brings, so the crystal may be unstable against one.", "The values with spin–orbit coupling rest on a further run, with no atom moved and the spins started along c. All the others leave it out. With Pa to Cm we haven't tested the coupling's effect on the formation energy against measurement, and it can differ much between functionals and between programs.", "The hull is built from a list of measured and predicted phases of these elements, in the same method. Most of those were relaxed by a learned potential and then loosely by DFT, which in a few left the potential's cell as it was.", "In our tests the cohesive energies of 22 transition metals missed by 0.4 eV per atom on average, and a compound carries its elements' errors in proportion.", "In our tests the cohesive energies of Th to Cm missed by up to 1 eV per atom.", "Without spin–orbit coupling, which lowers free atoms of Tl, Pb, Bi and Po, the cohesive energy is too high.", "The density takes Po's mass number as 209.", "The states at the Fermi level are averaged over about 0.1 eV.", "A label such as Po1 counts that element's sites, in the structure's order.", "Our list of phases has no other structure of this formula, so none was compared.", "Nearly all the compounds of Po from which the hull is built are copies of like elements' compounds, so a missing competing phase is likelier than usual.", "A partly filled 5f shell has several states in r²SCAN, and a calculation can end in one that is up to 0.1 eV per atom above the lowest, with another gap and another ranking of the magnetic orders. In our tests, r²SCAN's volumes for metals with moments on uranium ran from 4% too small to 7% too large.", "The moments on uranium are the spins alone, without the orbital moment, which opposes the spin and is usually as large or larger. The real moments on uranium, and their order, may be quite different, and in many such metals they vanish.", "DFT can miss strong correlation in the 5f bands of uranium, so the real states at the Fermi level may be quite different.", "r²SCAN+rVV10 can give a metal moments that are too large, or that the real one lacks, and can choose the wrong order."], "values": {"formation_energy_eV_per_atom": -0.925, "energy_above_hull_meV_per_atom": 13, "cohesive_energy_eV_per_atom": 4.28, "band_gap_eV": 0.0, "states_at_fermi_level_per_eV_per_atom": 0.52, "unenhanced_sommerfeld_coefficient_mJ_per_K2_per_mol_of_atoms": 1.23, "density_g_per_cm3": 9.63, "volume_Å3_per_atom": 33.41, "magnetic_order": "antiferromagnetic", "kind_of_order_is_decided_in_this_method": true, "net_moment_μB_per_formula_unit": 0.0, "formation_energy_with_spin_orbit_eV_per_atom": -0.822, "band_gap_with_spin_orbit_eV": 0.0, "states_at_fermi_level_with_spin_orbit_per_eV_per_atom": 0.6, "dimensions_of_bonding": 3, "is_polar": true, "nearest_neighbours_Å": {"Y–Po": 3.12, "Po–Po": 3.16, "U–Po": 3.17}, "neighbours": {"Y": "8 Po (2 at 3.12, 2 at 3.31 and 4 at 3.38 Å)", "U": "8 Po (2 at 3.17 and 6 at 3.33 Å)", "Po1": "2 Y at 3.12 Å and 2 U at 3.33 Å", "Po2": "2 U at 3.17 Å and 2 Y at 3.31 Å", "Po3": "2 Po at 3.16 and 3.20 Å, 2 U at 3.33 Å and 2 Y at 3.38 Å"}, "lowest_mixture_of_other_formulas": [{"formula": "Y2Po3", "space_group": "Fddd", "share_of_atoms": 0.417, "formation_energy_eV_per_atom": -1.355, "structure_is_by_analogy": true}, {"formula": "UPo3", "space_group": "Cmcm", "share_of_atoms": 0.333, "formation_energy_eV_per_atom": -0.584, "structure_is_by_analogy": true}, {"formula": "UPo2", "space_group": "Immm", "share_of_atoms": 0.25, "formation_energy_eV_per_atom": -0.718, "structure_is_by_analogy": true}], "energy_above_that_mixture_meV_per_atom": 13}, "structure": {"cell": {"a": 4.318, "b": 6.361, "c": 14.596}, "sites": [["Y", "2a", 0, 0, 0], ["U", "2a", 0, 0, 0.2778], ["Po", "2b", 0, 0.5, 0.3456], ["Po", "2b", 0, 0.5, 0.937], ["Po", "4d", 0, 0.2515, 0.6417]], "relaxed_in": "r²SCAN+rVV10", "before_relaxation": {"source": "a guess, made by putting other elements into another crystal's structure, with its cell estimated from like compounds, by learned potentials and a fit to DFT's volumes", "space_group": "Imm2", "cell": {"a": 4.346, "b": 6.412, "c": 14.789}, "sites": [["Y", "2a", 0, 0, 0], ["U", "2a", 0, 0, 0.2764], ["Po", "2b", 0, 0.5, 0.3469], ["Po", "2b", 0, 0.5, 0.932], ["Po", "4d", 0, 0.2516, 0.6413]]}}, "notes_on_the_results": {"notes": ["The formation energy is relative to hcp Y (ferromagnetic in r²SCAN+rVV10, unlike the real metal; the moments lower that metal by about 40 meV per Y atom), α-U and simple cubic Po.", "The relaxed crystal is itself among the listed phases, one built by analogy with a form of DyUTe₄.", "Polonium and uranium have no stable isotopes, so this crystal is radioactive."]}, "run_times": {"relaxation_and_ground_state": ["r²SCAN+rVV10 single point, 4 runs (6 atoms): from 65 s (240 k-points, light settings) to 1.7 min (48 k-points, spin-polarised) on 4 vCPUs (Intel Xeon), summing to 5.4 min.", "r²SCAN+rVV10 single point, 9 runs (spin-polarised): from 15 s (6 atoms, 288 k-points, light settings) to 5.5 min (24 atoms, 72 k-points, light settings) on 16 vCPUs, summing to 13 min.", "r²SCAN+rVV10 relaxation (6 atoms, 200 k-points, spin-polarised, 9 steps): 4.0 min on 16 vCPUs (Intel Xeon).", "r²SCAN+rVV10 single point with band energies (12 atoms, 240 k-points, bands at 138 k-points, spin-polarised): 96 s on 16 vCPUs (AMD EPYC).", "r²SCAN+rVV10 single point with density of states (12 atoms, 64 k-points, 512-point k-mesh for the density of states, spin-polarised): 65 s on 16 vCPUs (Intel Xeon).", "r²SCAN+rVV10+SOC single point with density of states (12 atoms, 64 k-points, 512-point k-mesh for the density of states): 5.7 min on 16 vCPUs (AMD EPYC).", "Together these used 7.1 vCPU-hours."]}}